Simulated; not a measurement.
{"formula": "Sc3Nb2C4", "space_group": "C2/m", "property": "Bader charges", "method": {"name": "r²SCAN, with Bader's analysis of the density", "program": "our DFT code", "known_error": "In our tests on over 100 crystals, our DFT code's and VASP's mean charges of an element differed by 0.01 e in the median, and by about 0.3 e at most, in perchlorates, where our DFT code's match a calculation with all the electrons."}, "notes": ["Sites are numbered by element in the order of the structure's list, and are given only where an element's atoms differ by 0.05 e or more.", "A Bader charge is not an oxidation state: in a salt it's usually smaller, and in an alloy it also counts how the atoms share the space.", "Our own script averages the atoms' charges, and gives any maximum of the density on a bond between two like atoms of a non-metal or metalloid to those atoms.", "Electrons between the atoms, as in an electride, count as an atom's unless the density has a maximum there."], "structure": {"cell": {"a": 10.812, "b": 3.289, "c": 8.018, "beta": 120.92}, "sites": [["Sc", "2a", 0, 0, 0], ["Sc", "4i", 0.1965, 0, 0.8039], ["Nb", "4i", 0.3915, 0, 0.62], ["C", "4i", 0.1995, 0, 0.3131], ["C", "4i", 0.4083, 0, 0.118]], "relaxed_in": "r²SCAN", "starting_structure": "a calculated one from the Alexandria database"}, "values": {"mean_charges_e": {"Sc": 1.71, "Nb": 1.36, "C": -1.96}, "charges_of_unlike_sites_e": {"C1": -1.9, "C2": -2.02}, "mean_basin_volumes_Å3": {"Sc": 9.7, "Nb": 16.4, "C": 15.1}}, "ground_state": {"method": "r²SCAN", "program": "our DFT code", "energy_above_hull_meV_per_atom": 83, "magnetic_order": "none"}, "run_times": {"this_property": ["Our DFT code, r²SCAN single point with Bader charges (9 atoms, 800 k-points): 11 s on 16 vCPUs (AMD EPYC)."]}}